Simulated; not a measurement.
{"title": "Diffusion of K through RhAl, by Rh vacancies", "series": ["Guests in RhAl, on the Rh site", "K in intermetallic compounds, on a host atom's site"], "method": "Plane-wave PAW DFT in our DFT code, in a neutral periodic cell of the ideal crystal, of fixed size, at 0 K, with no zero-point energy or spin–orbit coupling. The learned potential PET-OMat-S 1.0 proposed starting structures, and gives none of the values. r²SCAN relaxed them with quicker settings: a 2×2×2 k-mesh, a smearing of 0.2 eV, coarser grids, larger cores for a host's late metals, and plane waves that fade out around 390 eV. r²SCAN's energies are single points at those structures, on a 8×8×8 mesh (interpolated from a coarser one) with that cutoff at 450 eV and a search for lower electronic and magnetic states, and are extrapolated from a smearing of 0.1 eV to none. PBEsol, RPBE and optB86b-vdW gave single points on the coarse mesh, with spin only where r²SCAN has moments and with those structures stretched to each one's own lattice, and take r²SCAN's correction for the mesh.", "search": "The potential found 7 forms and tried 35 paths between them. r²SCAN then made 9 relaxations, screened the saddles that could matter by single points, and made 3 climbing-image elastic bands, from bent starts. No saddle's vibrations were calculated. The search allows one vacancy, within 5.4 Å of the guest, and at most one host atom on a wrong site, so it leaves out clusters of vacancies. This is diffusion through the perfect lattice, while in a real film grain boundaries are often much faster.", "definitions": "The migration barrier is the highest saddle of the lowest path found on which the guest can travel without end, over the defect's lowest form. The pair has to travel as a whole, so the vacancy must also get round the guest, or leave it and come back. A binding energy is positive where the two attract. The activation energies are the highest saddle over the lone guest on its site, with and without the cost of making the vacancy, and hold at low temperature while few guests are paired. But where a vacancy costs less than the binding energy, most guests on these sites are paired in equilibrium, so the one with equilibrium vacancies counts from the pair, and equals the migration barrier. Clusters aren't allowed for. A guest that prefers another sort of site has to pay that difference too. A removed host atom goes to a reservoir at either of two limits. Each is where the host meets that pure element (face-centred cubic Rh; face-centred cubic Al) or, if that comes first, where the other element's vacancies cost nothing. Each method has its own limits, which are named as in r²SCAN. These are outer bounds, which ignore antisites, the host's other compounds and any that the guest would form. A relaxation volume is by how much the defect would swell a free crystal, and directions are on the conventional cell's three axes.", "known_errors": "Against measurements, the main method's activation energies with equilibrium vacancies, taken at a pure element's chemical potential or midway between the two and not at these records' narrower limits, were 51% off on average (2.25 eV, and at worst 101% too high, for Mo in MoSi₂) for 10 cases in TiC, ZrC, NbC, NiAl, MoSi₂, TiSi₂, CoSi₂ and TiN, and 9 were too high. That misses our mark for the values. The other functionals erred alike. The cell's size and the search's limits explain a part. The rest, which wasn't tested, is probably that real samples are off stoichiometry, and diffuse by clusters of defects or along boundaries. So diffusion in a real film may be many decades faster. The barrier wasn't checked apart from the other terms. In tests, a final mesh 1.6 times as dense moved 9 barriers by 0.01 eV on average (0.4% of their size, and 0.03 eV at most), and 21 vacancies' formation energies by 0.03 eV on average (1.4% of their size, and 0.13 eV at most). Cells of twice the size moved 14 barriers by 0.09 eV on average (3.0% of their size, and 0.39 eV at most), and 12 vacancies' formation energies by 0.07 eV on average (2.3% of their size, and 0.29 eV at most). VASP in our DFT code's place moved 7 barriers by 0.01 eV on average (0.3% of their size, and 0.02 eV at most), and 4 vacancies' formation energies by 0.01 eV on average (0.3% of their size, and 0.02 eV at most). The search can miss a lower path or form. Of 53 routes that a test searched again, twice as hard and with other potentials, 4 ended with a saddle or a resting form over 0.1 eV lower, and 2 with one that much higher, by up to 23% of the barrier. Binding energies are less sure in proportion. The denser mesh moved 7 of them by 0.03 eV on average (9% of their size, and 0.06 eV at most), and the larger cells moved 10 by 0.04 eV (10%, and 0.14 eV at most).", "doubts": ["Some of these results are doubtful; see the notes after them."], "host": {"name": "RhAl", "structure": "CsCl type", "space_group": "Pm-3m (221)", "r²SCAN lattice constants, Å": [2.979, 2.979, 2.979], "r²SCAN bulk modulus, GPa": 213, "supercell": "108 sites, at least 12.64 Å from their images", "formation energy, eV per atom": {"r²SCAN": -1.16, "PBEsol": -1.09, "RPBE": -1.06, "optB86b-vdW": -1.07}, "r²SCAN mean Bader charges, e": {"Rh": -2.15, "Al": 2.15}, "r²SCAN chemical potentials, in eV from the pure elements'": {"Rh-rich (where Al vacancies cost nothing)": {"Rh": -0.2, "Al": -2.13}, "Al-rich (where Rh vacancies cost nothing)": {"Rh": -1.98, "Al": -0.34}}}, "values": {"migration barrier, eV": {"r²SCAN": 3.32, "PBEsol": 3.29, "RPBE": 2.93, "optB86b-vdW": 3.11}, "vacancy's formation energy, eV": {"against pure Rh": {"r²SCAN": 1.98, "PBEsol": 1.94, "RPBE": 1.82, "optB86b-vdW": 1.85}, "Rh-rich (where Al vacancies cost nothing)": {"r²SCAN": 1.78, "PBEsol": 1.94, "RPBE": 1.59, "optB86b-vdW": 1.73}, "Al-rich (where Rh vacancies cost nothing)": {"r²SCAN": 0.0, "PBEsol": 0.0, "RPBE": 0.0, "optB86b-vdW": 0.0}}, "activation energy with equilibrium vacancies, eV": {"Rh-rich (where Al vacancies cost nothing)": {"r²SCAN": 4.87, "PBEsol": 5.03, "RPBE": 4.31, "optB86b-vdW": 4.64}, "Al-rich (where Rh vacancies cost nothing)": {"r²SCAN": 3.32, "PBEsol": 3.29, "RPBE": 2.93, "optB86b-vdW": 3.11}}, "binding energy of the lowest pair, eV": {"r²SCAN": 0.23, "PBEsol": 0.2, "RPBE": 0.21, "optB86b-vdW": 0.2}, "activation energy at a fixed concentration of vacancies, eV": {"r²SCAN": 3.09, "PBEsol": 3.09, "RPBE": 2.72, "optB86b-vdW": 2.91}, "r²SCAN binding energy of a pair 5.16 Å apart, eV": 0.23, "the path's highest hop that moves the guest": {"in which": "the guest moves 1.99 Å", "its top over the lowest pair, eV": {"r²SCAN": 0.5, "PBEsol": 0.63, "RPBE": 0.52, "optB86b-vdW": 0.62}}, "directions": "That barrier is for travel in all three dimensions.", "agreement": "r²SCAN, PBEsol, RPBE and optB86b-vdW put the migration barrier from 2.93 to 3.32 eV, a spread of 12% of r²SCAN's value."}, "rates": {"about": "Each is log₁₀ of a rate in s⁻¹, as ν exp(−E/kT) with that functional's energy. ν is 4.1 THz, the frequency in a sine-shaped well of the limiting hop's r²SCAN height, length and mass. That leaves out the entropy and the number of equivalent hops, which can add two or more decades, and an error of 0.1 eV is 0.75 decades at 400 °C.", "one pair's passages over the highest saddle": {"100 °C": {"r²SCAN": -32.2, "PBEsol": -31.9, "RPBE": -27.0, "optB86b-vdW": -29.4}, "400 °C": {"r²SCAN": -12.2, "PBEsol": -12.1, "RPBE": -9.3, "optB86b-vdW": -10.7}, "800 °C": {"r²SCAN": -3.0, "PBEsol": -2.9, "RPBE": -1.2, "optB86b-vdW": -2.0}}}, "the lowest form, in r²SCAN": {"form": "The guest is on a site of Rh, 0.15 Å from its centre. Empty site: Rh (5.0 Å from the guest).", "guest's nearest atoms' distances, Å": {"Al": [2.7, 2.7, 2.7, 2.76, 2.77, 2.77, 2.81, 2.85], "Rh": [2.95, 2.96, 2.96, 3.1, 3.1, 3.1]}, "guest's Bader charge, e": 0.42, "guest's Bader volume, Å³": 12.9, "guest's moment, μB": 0.0, "relaxation volume, Å³": 10.2, "atoms around the guest (x y z from it, Å)": "Al -1.50 -1.68 1.49; Al 1.68 1.50 1.49; Al -1.50 1.50 -1.68; Al 1.65 -1.65 1.48; Al 1.65 1.48 -1.65; Al -1.48 -1.65 -1.66; Al 1.62 -1.62 -1.63; Al -1.65 1.65 1.65; Rh 0.09 -0.09 2.95; Rh 0.09 2.96 -0.09; Rh -2.96 -0.09 -0.09; Rh 0.08 -3.10 -0.08; Rh 0.08 -0.08 -3.10; Rh 3.10 -0.08 -0.09"}, "the highest saddle, in r²SCAN": {"on a hop in which": "an atom of Rh moves 3.02 Å", "that atom's nearest atoms' distances, Å": {"Al": [2.31, 2.32, 2.35, 2.35]}, "guest's nearest atoms' distances, Å": {"Al": [2.67, 2.67, 2.69, 2.69, 2.84, 2.84, 2.84, 2.84], "Rh": [3.02, 3.03, 3.05, 3.06, 3.07, 3.27]}, "guest's Bader charge, e": 0.43, "guest's Bader volume, Å³": 13.2, "guest's moment, μB": 0.0, "relaxation volume, Å³": 17.6, "atoms around the guest (x y z from it, Å)": "Al 1.29 1.65 -1.65; Al 1.29 -1.65 -1.65; Al 1.17 -1.77 1.65; Al 1.17 1.77 1.66; Al -1.83 1.53 -1.54; Al -1.83 -1.53 -1.54; Al -1.83 1.54 1.54; Al -1.83 -1.54 1.54; Rh -0.27 0.00 -3.01; Rh -0.27 0.00 3.02; Rh -0.29 3.04 -0.01; Rh -0.30 -3.04 -0.01; Rh 2.71 -0.01 1.45; Rh -3.27 0.00 0.00"}, "path": {"about": "Energies here are r²SCAN's with the quicker settings, over form A, which is the lowest with the final ones. These hops can be repeated without end, and each round advances the guest by 2.11 Å along [1 0 -1] on average.", "forms": {"A": {"energy, eV": 0.0, "form": "The guest is on a site of Rh, 0.15 Å from its centre. Empty site: Rh (5.0 Å from the guest)."}, "B": {"energy, eV": 0.06, "form": "The guest is on a site of Rh, 0.02 Å from its centre. Empty site: Rh (4.2 Å from the guest)."}, "C": {"energy, eV": 0.23, "form": "The guest is on a site of Rh, 0.5 Å from its centre. Empty site: Rh (2.5 Å from the guest)."}}, "hops": [{"from": "B", "to": "C", "in which": "an atom of Rh moves 3.02 Å", "top, eV": 3.33}, {"from": "C", "to": "C", "in which": "the guest moves 1.99 Å", "top, eV": 0.56}, {"from": "C", "to": "B", "in which": "an atom of Rh moves 3.02 Å", "top, eV": 3.33}]}, "notes_on_the_results": {"doubts": ["In r²SCAN the guest and a vacancy on the Rh sites still attract by 0.23 eV when 5.16 Å apart. If that comes from the cell's size, that site's solution, binding and activation energies are off by up to as much.", "A host atom's hop limits the path, and atoms can take wrong sites well under its top. Cycles with two host atoms on wrong sites weren't tried, so the barrier is an upper bound."]}, "run_times": ["r²SCAN relaxation of the perfect supercell, in our DFT code (108 atoms): 87 s on 16 vCPUs (AMD EPYC).", "r²SCAN single points at the full cutoff, on the fine mesh with a search for lower electronic states, and on the coarse mesh, in our DFT code, 7 runs (107 to 108 atoms): 41 to 47 s each on one H100.", "single points in PBEsol, RPBE, optB86b-vdW, in our DFT code, 4 runs (107 to 108 atoms): 9 to 28 s each on one H100.", "relaxations of a reference crystal or molecule in each functional, in our DFT code, 8 runs (1 to 2 atoms): 5 to 16 s each on 8 vCPUs (AMD EPYC).", "a search for forms and paths with the learned potential PET-OMat-S 1.0, which only proposes structures (107 atoms): 383 s on 8 vCPUs (AMD EPYC).", "a stretch of the search for the lowest path, which is many r²SCAN relaxations and elastic bands, in our DFT code (107 atoms): 65 s on one H100.", "a search for single sites' forms with the learned potential PET-OMat-S 1.0, which only proposes structures, 2 runs (107 to 108 atoms): 44 to 233 s each on 4 vCPUs (AMD EPYC).", "r²SCAN relaxations of one site, in our DFT code, 2 runs (107 to 108 atoms): 32 to 53 s each on 8 vCPUs (AMD EPYC, AMD EPYC 9755)."]}